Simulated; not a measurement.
{"formula": "TiSnO4", "space_group": "I-4m2", "property": "infrared spectrum", "method": {"name": "r²SCAN, from the harmonic vibrations at Γ and the Born charges", "program": "dft", "known_error": "In our tests of r²SCAN on 200 measured infrared and Raman lines of 41 crystals, half of the frequencies were within 1.6% and nine in ten within 7%, soft ones worst, but no intensity was compared with a measurement."}, "notes": ["By symmetry, the optical modes are 2A1, seen in Raman spectra alone; and 3B2 + 5E, seen in both Raman and infrared spectra.", "Only a few kinds of bond are examined in naming a mode's motion, so it may also stretch others.", "The lines are at their harmonic, transverse frequencies. Stability away from Γ wasn't calculated. Intensities are areas, averaged over directions and for a mole of the formula as it's written. A relative one has the largest as 100, and is null where symmetry forbids the line. Brackets give the direction of the field that is absorbed. Only the main shares of the kinetic energy are given.", "The values leave out spin–orbit coupling.", "The remaining notes are on the crystal's structure and ground state.", "The gap in r²SCAN is typically 20 to 30% too narrow, by our tests."], "caution": "Some of these results are doubtful; see the notes after them.", "structure": {"cell": {"a": 3.853, "c": 10.197}, "sites": [["Ti", "2a", 0, 0, 0], ["Sn", "2c", 0, 0.5, 0.25], ["O", "4e", 0, 0, 0.1954], ["O", "4f", 0, 0.5, 0.0424]], "relaxed_in": "r²SCAN", "starting_structure": "a calculated one from the Alexandria database"}, "values": {"infrared_active_lines": 8, "strongest_line_cm-1": 262, "its_intensity_km_per_mol": 2374, "total_intensity_km_per_mol": 8783, "highest_polar_longitudinal_frequency_cm-1": 824, "lines": [{"frequency_cm-1": 100, "symmetry": "E (⊥ c)", "relative_intensity": 65, "raman_active": true, "kinetic_energy": "Ti 75%, Sn 20%", "motion": "stretches Ti–O"}, {"frequency_cm-1": 194, "symmetry": "E (⊥ c)", "relative_intensity": 4, "raman_active": true, "kinetic_energy": "O 99%"}, {"frequency_cm-1": 262, "symmetry": "E (⊥ c)", "relative_intensity": 100, "raman_active": true, "kinetic_energy": "O 78%, Sn 19%"}, {"frequency_cm-1": 332, "symmetry": "B2 (∥ c)", "relative_intensity": 14, "raman_active": true, "kinetic_energy": "Sn 48%, O 28%, Ti 24%", "motion": "stretches Sn–O"}, {"frequency_cm-1": 438, "symmetry": "B2 (∥ c)", "relative_intensity": 79, "raman_active": true, "kinetic_energy": "Ti 55%, O 45%", "motion": "stretches Ti–O"}, {"frequency_cm-1": 439, "symmetry": "E (⊥ c)", "relative_intensity": 97, "raman_active": true, "kinetic_energy": "O 96%", "motion": "stretches Ti–O"}, {"frequency_cm-1": 479, "symmetry": "A1", "relative_intensity": null, "raman_active": true, "kinetic_energy": "O 100%", "motion": "stretches Sn–O"}, {"frequency_cm-1": 528, "symmetry": "B2 (∥ c)", "relative_intensity": 0, "raman_active": true, "kinetic_energy": "O 99%", "motion": "stretches Sn–O"}, {"frequency_cm-1": 557, "symmetry": "A1", "relative_intensity": null, "raman_active": true, "kinetic_energy": "O 100%", "motion": "stretches Ti–O"}, {"frequency_cm-1": 780, "symmetry": "E (⊥ c)", "relative_intensity": 11, "raman_active": true, "kinetic_energy": "O 95%", "motion": "stretches Sn–O"}]}, "ground_state": {"method": "r²SCAN", "program": "dft", "energy_above_hull_meV_per_atom": 82, "magnetic_order": "none"}, "notes_on_the_results": {"notes": ["The second strongest line, at 439 cm⁻¹, is 97% as strong as the strongest, so a small error could make them change places.", "The Born charges, as means over directions and each element's atoms, are 5.96 for Ti, 4.21 for Sn and −2.54 for O. A line's dipole needn't follow from the mean Born charges, since their principal values run from −5.26 to −1.16 for O.", "The remaining notes are on the crystal's structure and ground state.", "Another structure of this formula, one from the Materials Project in space group Cmmm, lies 56 meV per atom below the crystal."]}, "run_times": {"this_property": ["r²SCAN DFPT Γ-point phonons, permittivity and Born charges with their ground state (6 atoms, 147 k-points, further k-points of its own for the field's response): 30 s on 4 vCPUs (AMD EPYC)."]}}